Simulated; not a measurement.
{"formula": "C12H9BrClN3O4", "space_group": "P-1", "property": "relaxed structure and formation energy", "method": {"name": "r²SCAN+rVV10", "program": "dft", "known_error": "On molecular and organic crystals with hydrogen in our tests, none with a Hubbard U, it put 14 formation energies 0.1 eV per atom below their measured enthalpies, and made volumes 5% too small, on average. Its competing phases and elements may have used any of our builds. Put on one zero, their energies agreed within 0.13 meV per atom in nine of ten, but about one magnetic run in fifty ended in another state."}, "notes": ["The hull is built from a list of measured and predicted phases of these elements, in the same method. Most of those were relaxed by a learned potential and then loosely by DFT, which in a few left the potential's cell as it was.", "The formation energy leaves out zero-point energy, which matters with so much hydrogen, and in our tests those of compounds rich in N–H bonds lay 0.06 to 0.19 eV per atom below their measured enthalpies.", "The cohesive energy is relative to free atoms, and not to free molecules.", "An organic compound can lie far above the hull and still keep, since its bonds change only over high barriers.", "The groups are judged by their atoms' distances, and leave out bonds to metals.", "A label such as C1 counts that element's sites, in the structure's order.", "The formation energy is relative to graphite, H₂ molecules, O₂ molecules, N₂ molecules, solid Br₂ and Cl₂ molecules.", "Our list of phases has no other structure of this formula, so none was compared.", "In a crystal of molecules, the gap in r²SCAN+rVV10 was typically 35 to 45% narrower than by G₀W₀ in our tests."], "values": {"formation_energy_eV_per_atom": -0.201, "energy_above_hull_meV_per_atom": 363, "cohesive_energy_eV_per_atom": 4.94, "band_gap_eV": 2.12, "gap_is_direct": true, "least_direct_gap_eV": 2.12, "density_g_per_cm3": 1.88, "volume_Å3_per_atom": 11.06, "magnetic_order": "none", "covalent_groups_of_non_metals_per_formula_unit": {"C5H6BrN2": 1, "C7H3ClNO4": 1}, "dimensions_of_bonding": 0, "is_polar": false, "nearest_neighbours_Å": {"H–N": 1.02, "C–H": 1.08, "O–N": 1.23, "C–O": 1.25, "C–N": 1.32, "C–C": 1.37, "C–Cl": 1.73, "C–Br": 1.88}, "neighbours": {"C1": "2 N at 1.32 and 1.36 Å and 1 C at 1.42 Å", "C2": "2 C at 1.39 Å and 1 N at 1.46 Å", "C3, C5, C7, C9 and C10": "1 H at 1.08 Å and 2 C at 1.37 to 1.40 Å (C–C–C 118 to 121°)", "C4": "2 C at 1.37 and 1.42 Å (121° apart) and 1 Br at 1.88 Å", "C6": "1 H at 1.09 Å, 1 N at 1.35 Å and 1 C at 1.37 Å (N–C–C 121°)", "C8": "2 C at 1.38 and 1.40 Å (122° apart) and 1 Cl at 1.73 Å", "C11": "3 C (2 at 1.40 and 1 at 1.51 Å)", "C12": "2 O at 1.25 and 1.26 Å (126° apart) and 1 C at 1.51 Å", "H1, H3, H4, H6, H8 and H9": "1 C at 1.08 to 1.09 Å", "H2 and H7": "1 N at 1.03 to 1.05 Å, facing 1 O at 1.72 Å (N–H···O 172 to 174°)", "H5": "1 N at 1.02 Å, facing 1 O at 1.93 Å (N–H···O 152°)", "O1 and O2": "1 N at 1.23 Å", "O3 and O4": "1 C at 1.25 to 1.26 Å", "N1": "1 H at 1.05 Å and 2 C at 1.35 and 1.36 Å (C–N–C 123°)", "N2": "2 O at 1.23 Å (124° apart) and 1 C at 1.46 Å", "N3": "2 H at 1.02 and 1.03 Å (120° apart) and 1 C at 1.32 Å", "Br": "1 C at 1.88 Å", "Cl": "1 C at 1.73 Å"}, "lowest_mixture_of_other_formulas": [{"formula": "C", "share_of_atoms": 0.317}, {"formula": "NH4Br", "space_group": "P-43m", "share_of_atoms": 0.2, "formation_energy_eV_per_atom": -0.6, "structure_is_from": "the Materials Project"}, {"formula": "NH4Cl", "space_group": "P-43m", "share_of_atoms": 0.2, "formation_energy_eV_per_atom": -0.706, "structure_is_from": "the Materials Project"}, {"formula": "CO2", "space_group": "Pa-3", "share_of_atoms": 0.15, "formation_energy_eV_per_atom": -1.384, "structure_is_from": "the Materials Project"}, {"formula": "C3H3O3N3", "space_group": "C2/c", "share_of_atoms": 0.133, "formation_energy_eV_per_atom": -0.711, "structure_is_from": "the Materials Project"}], "energy_above_that_mixture_meV_per_atom": 363}, "structure": {"cell": {"a": 6.141, "b": 10.003, "c": 11.375, "alpha": 98.09, "beta": 105, "gamma": 94.47}, "sites": [["C", "2i", 0.037, 0.3686, 0.3419], ["C", "2i", 0.0588, 0.1012, 0.8411], ["C", "2i", 0.1061, 0.23, 0.9118], ["C", "2i", 0.1406, 0.7022, 0.6245], ["C", "2i", 0.1739, 0.0601, 0.7549], ["C", "2i", 0.213, 0.6505, 0.8605], ["C", "2i", 0.2724, 0.3204, 0.8937], ["C", "2i", 0.3376, 0.1528, 0.738], ["C", "2i", 0.3464, 0.7462, 0.7084], ["C", "2i", 0.3828, 0.7226, 0.8302], ["C", "2i", 0.387, 0.2851, 0.8048], ["C", "2i", 0.4559, 0.6071, 0.2232], ["H", "2i", 0.0156, 0.2575, 0.9796], ["H", "2i", 0.1112, 0.4523, 0.197], ["H", "2i", 0.1335, 0.9589, 0.7015], ["H", "2i", 0.2273, 0.6258, 0.9519], ["H", "2i", 0.2837, 0.3928, 0.5052], ["H", "2i", 0.3139, 0.4203, 0.9503], ["H", "2i", 0.3556, 0.4675, 0.3854], ["H", "2i", 0.4798, 0.8011, 0.6816], ["H", "2i", 0.4586, 0.2386, 0.102], ["O", "2i", 0.1387, 0.1131, 0.1973], ["O", "2i", 0.2306, 0.956, 0.0736], ["O", "2i", 0.2828, 0.5529, 0.1387], ["O", "2i", 0.4819, 0.4221, 0.6706], ["N", "2i", 0.0127, 0.6045, 0.7754], ["N", "2i", 0.1157, 0.9958, 0.1421], ["N", "2i", 0.2437, 0.4079, 0.4158], ["Br", "2i", 0.0805, 0.7415, 0.4633], ["Cl", "2i", 0.4814, 0.1007, 0.6308]], "relaxed_in": "r²SCAN+rVV10", "before_relaxation": {"source": "a measured one from the Crystallography Open Database", "space_group": "P-1", "cell": {"a": 6.435, "b": 10.335, "c": 11.255, "alpha": 98.58, "beta": 105.07, "gamma": 98.02}, "sites": [["C", "2i", 0.0354, 0.3688, 0.3391], ["C", "2i", 0.0609, 0.1025, 0.8337], ["C", "2i", 0.1042, 0.2297, 0.9023], ["C", "2i", 0.1395, 0.7035, 0.6284], ["C", "2i", 0.1741, 0.0633, 0.7504], ["C", "2i", 0.2067, 0.6532, 0.866], ["C", "2i", 0.2672, 0.3222, 0.8856], ["C", "2i", 0.3348, 0.1582, 0.7348], ["C", "2i", 0.3384, 0.7487, 0.7139], ["C", "2i", 0.373, 0.7252, 0.8369], ["C", "2i", 0.3817, 0.2886, 0.7997], ["C", "2i", 0.4591, 0.6039, 0.2262], ["H", "2i", 0.0245, 0.2538, 0.9598], ["H", "2i", 0.083, 0.442, 0.202], ["H", "2i", 0.1432, 0.9743, 0.7051], ["H", "2i", 0.2281, 0.6353, 0.9483], ["H", "2i", 0.268, 0.396, 0.492], ["H", "2i", 0.3013, 0.4101, 0.9337], ["H", "2i", 0.328, 0.459, 0.393], ["H", "2i", 0.4543, 0.7962, 0.6907], ["H", "2i", 0.4899, 0.2409, 0.1017], ["O", "2i", 0.1406, 0.1113, 0.2083], ["O", "2i", 0.2185, 0.9614, 0.0807], ["O", "2i", 0.2845, 0.5542, 0.142], ["O", "2i", 0.4795, 0.4285, 0.6698], ["N", "2i", 0.01, 0.6062, 0.7786], ["N", "2i", 0.112, 0.9973, 0.1507], ["N", "2i", 0.2346, 0.4118, 0.4161], ["Br", "2i", 0.0849, 0.7386, 0.4656], ["Cl", "2i", 0.4762, 0.109, 0.6296]]}}, "measured": ["Measured at 173 K: a = 6.435 Å, b = 10.335 Å, c = 11.255 Å, α = 98.58°, β = 105.07° and γ = 98.02° (Lemmerer et al., CrystEngComm, 2015; COD 7219645). The relaxed volume is 5.5% smaller. In the measured cell, the relaxed fractional coordinates put every atom but H within 0.14 Å of its measured place, and every H within 0.25 Å. A measured place of H is often rough, above all where it was found with X-rays, which hardly see H and put it too near the atom that it is bonded to."], "notes_on_the_results": {"notes": ["DFT reaches this structure both by itself and after a learned potential has taken the relaxation's first steps. No distortion of lower symmetry was looked for, except any that an order of spins or orbitals brings, so the crystal may be unstable against one.", "Its volume ends 6% smaller than in the measured structure from which it began. The calculation leaves out thermal and zero-point expansion.", "The strongest bonds, judged by their lengths, form separate C₇H₃O₄NCl and C₅H₆N₂Br groups, and the shortest contact between those is H–O at 1.72 Å. Between atoms other than H it is O–N at 2.75 Å.", "No moments survive from a start with parallel spins.", "The band gap is direct, at a point near k = (0.43, 0.26, −0.56). The conduction bands are as low at the zone-boundary point k = (0.5, 0, −0.5), to within 0.01 eV. Here k is in the reciprocal axes of the conventional cell."]}, "run_times": {"relaxation_and_ground_state": ["The learned potential PET-MAD, first guess at the structure, which DFT may not use (60 atoms): 38 s on 4 vCPUs (AMD EPYC).", "r²SCAN+rVV10 single point, 2 runs (60 atoms, 16 k-points, spin-polarised): 11 to 14 s each on 16 vCPUs (AMD EPYC).", "r²SCAN+rVV10 relaxation, 5 runs (60 atoms): from 9 s (16 k-points, 2 steps) to 36 s (16 k-points, 16 steps) on 16 vCPUs (AMD EPYC), summing to 97 s.", "r²SCAN+rVV10 single point with band energies, 2 runs (60 atoms, 16 k-points): 16 s (bands at 38 k-points) and 59 s (bands at 87 k-points) on 16 vCPUs.", "Together these used 55 vCPU-minutes."]}}